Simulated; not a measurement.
{"formula": "RbKIn2Cl4", "space_group": "P2/m", "property": "orbital make-up of the electronic states", "method": {"name": "r²SCAN+rVV10, with Löwdin's projections of the states", "program": "our DFT code", "known_error": "In our tests on 61 crystals, our DFT code and VASP agreed within 0.05 eV on a centre and 1 point on a share nine times in ten, but another choice of orbitals often changes a share by 10 to 60% of itself, and typically moves a centre by 0.1 eV, or by 0.3 for an early metal's d and 0.7 for a metal's p."}, "notes": ["Our DFT code projects the states on free atoms' orbitals, made orthogonal by Löwdin's method, and our own script averages over energy, so counts and shares are approximate.", "A shell's centre is the mean energy of the middle 80% of its filled states, over all its element's atoms, and its marks are the means around their 10% and 90% points. Its count includes its share of the bonds, so a formally empty shell has one too.", "Energies are from the valence-band top, and states are counted down to −17 eV. A shell may have gaps between its marks, so its centre is a mean and needn't be a level. Weight in a distant band can pull a mark far out, and the centre too.", "The shares of the highest filled and the lowest empty state are means over any states that are degenerate with them. Those within 0.3 eV can differ, since a flatter band nearby can outweigh that state.", "The rest of the states lies in shells that aren't named, such as most elements' outer s, or in no orbital, as between the atoms. Most metals' empty p shells aren't projected on, so their neighbours' counts and shares take in part of that weight.", "These states are calculated without spin–orbit coupling, which would split In 5p and Rb 4p.", "The remaining notes are on the crystal's structure and ground state.", "The gap of a halide in r²SCAN+rVV10 is typically 25 to 35% too narrow, by our tests."], "structure": {"cell": {"a": 7.833, "b": 4.492, "c": 7.789, "beta": 109.32}, "sites": [["Rb", "1a", 0, 0, 0], ["K", "1f", 0, 0.5, 0.5], ["In", "1e", 0.5, 0.5, 0], ["In", "1g", 0.5, 0, 0.5], ["Cl", "2m", 0.2455, 0, 0.7422], ["Cl", "2n", 0.2501, 0.5, 0.2567]], "relaxed_in": "r²SCAN+rVV10", "starting_structure": "a calculated one from the Alexandria database"}, "values": {"filled_shells": {"Rb 4p": {"electrons_per_atom": 6.0, "centre_eV": -9.89, "lower_mark_eV": -9.9, "upper_mark_eV": -9.8}, "K 3p": {"electrons_per_atom": 6.0, "centre_eV": -12.74, "lower_mark_eV": -12.8, "upper_mark_eV": -12.7}, "In 5s": {"electrons_per_atom": 1.9, "centre_eV": -2.13, "lower_mark_eV": -4.1, "upper_mark_eV": -0.1}, "In 5p": {"electrons_per_atom": 0.8, "centre_eV": null, "lower_mark_eV": null, "upper_mark_eV": -2.4}, "Cl 3p": {"electrons_per_atom": 5.6, "centre_eV": -2.44, "lower_mark_eV": -3.5, "upper_mark_eV": -1.4}}, "shares_within_0.3_eV_of_the_valence_band_top_percent": {"In 5s": 52, "Cl 3p": 45, "the rest": 3}, "shares_within_0.3_eV_of_the_conduction_band_bottom_percent": {"In 5p": 66, "Cl 3p": 2, "the rest": 31}, "shares_of_the_highest_filled_state_percent": {"In 5s": 52, "Cl 3p": 46, "the rest": 2}, "shares_of_the_lowest_empty_state_percent": {"In 5p": 63, "the rest": 37}}, "ground_state": {"method": "r²SCAN+rVV10", "program": "our DFT code", "energy_above_hull_meV_per_atom": 100, "magnetic_order": "none"}, "notes_on_the_results": {"notes": ["Part of In 5p lies far down, among the s bands, which pull its lower mark down to −14.6 eV, and can pull its centre too, which comes out at −4.59 eV, so neither is given as a value.", "The highest energy at which Rb 4p holds most of the states is −9.80 eV, and the next band begins 5.50 eV above that. The highest energy at which K 3p holds most of the states is −12.65 eV, and the next band begins 2.65 eV above that."]}, "run_times": {"this_property": ["Our DFT code, r²SCAN+rVV10 single point with density of states (8 atoms, 96 k-points, 832-point k-mesh for the density of states): 20 s on 16 vCPUs (Intel Xeon)."]}}